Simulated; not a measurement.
{"formula": "Y6AuBi2", "space_group": "P-62m", "property": "plasma frequency and Fermi velocity", "method": {"name": "r²SCAN+rVV10", "program": "The DFT code and BoltzTraP2 26.3.1", "known_error": "In our tests on 28 metals, its plasma frequencies missed the measured ones by 13% in the median and were mostly too high, most of all in the magnets Fe and FeSn, at 1.7 and 2.6 times the measured."}, "notes": ["BoltzTraP2 interpolated the bands from 192 irreducible k-points. The sums over the Fermi surface are at 300 K, without spin–orbit coupling. The plasma frequency is Drude's, unscreened. All electrons are taken to have one mean free path λ, which isn't calculated. Correlations that make electrons heavier are left out.", "These are the figures of the magnetic order that is given, and can change much with that order.", "The remaining notes are on the crystal's structure and ground state.", "r²SCAN+rVV10 can give a metal moments that are too large, or that the real one lacks, and can choose the wrong order."], "structure": {"cell": {"a": 8.393, "c": 4.219}, "sites": [["Y", "3f", 0.4035, 0, 0], ["Y", "3g", 0.7564, 0, 0.5], ["Au", "1a", 0, 0, 0], ["Bi", "2d", "1/3", "2/3", 0.5]], "relaxed_in": "r²SCAN+rVV10", "starting_structure": "a calculated one from the Alexandria database"}, "values": {"plasma_frequency_eV": 2.16, "rms_fermi_velocity_1e5_m_per_s": 2.92, "resistivity_times_mean_free_path_1e-16_ohm_m2": 33.6, "lowest_plasma_frequency_eV": 1.36, "highest_plasma_frequency_eV": 3.22, "resistivity_times_mean_free_path_along_best_axis_1e-16_ohm_m2": 16.0, "resistivity_times_mean_free_path_along_worst_axis_1e-16_ohm_m2": 75.4, "spin_polarisation_of_current_percent": 74}, "ground_state": {"method": "r²SCAN+rVV10", "program": "dft", "energy_above_hull_meV_per_atom": 0, "magnetic_order": "ferromagnetic"}, "notes_on_the_results": {"notes": ["The plasma frequency is 1.36 eV in the ab plane and 3.22 along c, with a root mean square of 2.16.", "The resistivity times λ is 75.4 × 10⁻¹⁶ Ω m² in the ab plane and 16.0 along c, with a harmonic mean of 33.6.", "The mean plasma frequency is 2.02 eV for the majority spin and 0.78 eV for the minority spin, which add in squares. In these sums the two spins have 0.40 and 0.20 states per eV and atom, with root-mean-square velocities of 3.36 and 1.80 × 10⁵ m/s. With one relaxation time, the current's spin polarisation is 74%, in favour of the majority spin."]}, "run_times": {"this_property": ["r²SCAN+rVV10 single point with band energies, 5 runs (9 atoms, 432 k-points, spin-polarised): from 29 s (bands at 42 k-points) to 66 s (bands at 320 k-points) on 16 vCPUs (AMD EPYC), summing to 3.5 min.", "BoltzTraP2, band interpolation and Boltzmann transport, 3 runs (9 atoms, 14 bands): from 6 s (42 irreducible k-points) to 6 s (192 irreducible k-points) on 4 vCPUs (AMD EPYC), summing to 18 s.", "Together these used 57 vCPU-minutes."]}}